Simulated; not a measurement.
{"property": "capture of carriers at a defect's level", "host": "wurtzite GaN", "formula": "GaN", "space_group": "P6_3mc", "defect": "Al on a site of Ga next to a vacancy of Ga", "symbol": "Al_Ga–v_Ga", "level": "(0/-1)", "series": ["Capture at the levels of Al_Ga–v_Ga in wurtzite GaN", "Capture at the (0/-1) level of Al_Ga in wurtzite GaN, alone and with a neighbouring defect", "Capture at the (0/-1) level of v_Ga in wurtzite GaN, alone and with a neighbouring defect"], "method": "Every value is calculated by DFT, and not measured, in our plane-wave PAW DFT code. Each is under its method's name: the screened hybrid HSE06; DD-r²SCAN, which is r²SCAN with a share of 1/ε∞ = 0.184 of unscreened exact exchange; the middle-range hybrid HISS; or plain r²SCAN, whose gap is too narrow. The cell has 156 sites, on r²SCAN's lattice, with one mean-value k-point and smooth cutoffs centred on 480 eV (HSE06 and HISS) and 510 eV (DD-r²SCAN and r²SCAN). Each charge's start came from a search of many sites, shapes and spins in r²SCAN and HSE06, on an earlier build. HSE06 relaxed those starts. To find two states that a downhill path joins, one charge's structure is then given the other charge and relaxed. Each method relaxed both states at those spins, and followed each along the line through the minima, with closed shells kept unpolarised. Lower electronic states were searched for at both minima's structures, and not at the other points. The points take a looser SCF tolerance than the default, which moved a test's energy by under 0.2 meV. Where the carrier leaves its orbital on the defect, the difference of the two curves is extended as a straight line. Levels have Kumagai and Oba's correction (Phys. Rev. B 89, 195205), and count from that method's own band edges. The ions beyond the cell are added, as a second vibration that a point charge displaces, to the relaxation energies, Huang–Rhys factors, light, barriers and cross-sections. Cross-sections follow Alkauskas, Yan and Van de Walle (Phys. Rev. B 90, 075202), on each method's anharmonic curves. All take HSE06's electron–phonon coupling with the bands within 26 meV of the edge, uncorrected for the cell's charge, and a point charge's Sommerfeld factor at HSE06's harmonic mean mass. That analysis is by our own code. There is no spin–orbit coupling, dispersion term, vibrational entropy or narrowing of the gap by vibrations.", "lab_check": {"result": "This kind missed most of the marks that were set before it was compared with measurements. Only its levels passed. The figures are HSE06's, mostly for Si, Ge and GaN, and no gate oxide or silicon nitride was checked.", "levels": "Passed in HSE06 and DD-r²SCAN, and missed in the other two. 55 of 57 were found, and missed by 0.13 eV on average (10% of the gap), and by up to 0.67. DD-r²SCAN's missed by 0.13, HISS's by 0.18 and r²SCAN's by 0.28. Differences within a host missed by 0.14 eV, which is 90% of their mean size, though those over 0.2 eV had the right sign in 93% of pairs. The only three in oxides (Ga₂O₃ and ZnO) were all about 0.4 eV too shallow (34 to 71% of their depth). HSE06's gaps of GaN and AlN are 8% too narrow, and the other hybrids' 5 to 16% too wide. Oxides' gaps may be further off.", "relaxation_energies": "Missed. 20 were too large by 0.17 eV on average (53% of the measured mean), as an offset and not a factor, and the other hybrids' were larger still. In GaN about 0.07 eV of that comes from how the measured ones are defined. Changes within a host were good to 28%, and those over 0.1 eV had the right sign in 96% of pairs. Ten phonon energies were 37% too low, largely as they leave out the ions beyond the cell.", "light": "Missed. All 16 energies were too low, by 0.45 eV on average (17%; DD-r²SCAN's missed by 12% and HISS's by 11%) and by up to 1.3 in ZnO, though changes over 0.2 eV within a host all had the right sign. Ten widths in GaN were within 11% on average, but their order was unreliable.", "cross_sections": "Missed badly. 30 of 44 got a value. The 16 that release under three times their relaxation energy were off by a median factor of 10, and by up to 10⁵. The other 14 were off by a median factor of about 6,000, and by up to 10¹⁰ or more, nearly all too low, as were all 7 at attractive centres.", "barriers": "Missed. The cross-sections' own had a value for only 11, which missed by 0.02 eV on average, or as much as their size. Of the 16 classical barriers on the curves, 8 were under 0.1 eV, and the rest were 0.12 to 2.3 eV. So a high barrier or a small cross-section here doesn't show that the real capture is slow."}, "known_error": "A random sample, of 69 levels of 25 defects, was repeated in HSE06 in a cell about twice as large, at one k-point. In gaps over 2 eV the levels moved by 0.3% of the gap on average, the relaxation energies by 1.5% of their mean and the barriers by 5% of theirs. In narrower gaps those were 1.3%, 7% and 27%, the last mostly in a few cases. Cross-sections typically moved under twofold, but at worst by over 10⁵ (in Ge). By the later, fuller set of those repeats, about one in nine distances between the minima, and one in seven Huang–Rhys factors, moved by 10% or more. Searching 26 crossings in all coordinates changed their barriers by about 20% of their mean, and lowered 5 by over 0.1 eV. In a small cell, VASP's HSE06 repeated 172 sums of the two relaxation energies to 0.3% of their mean in the wider gaps, and to 0.5% in the narrower. In one more it ended in another electronic state, and was 55% higher. A barrier that rests on an extended curve is rough. Searching 61 defects again, with three times the random moves, found a lower state at 7 of their 183 stable charges (4%).", "definitions": "Q is the mass-weighted distance along the straight line from the higher charge's minimum (x = 0) to the lower's (x = 1). A charge's relaxation energy is its energy at the other's structure above its own minimum. Its phonon energy is from the cell's curvature along Q about that minimum, and its Huang–Rhys factor counts the phonons in its relaxation. A barrier on the curves is the least classical energy at which the two states meet, with the carrier at its band's edge. Tunnelling or a crossing off the line can make a real activation energy far lower, and a repulsive centre's field adds to it. Marcus's is (released − λ)²/4λ, for the mean relaxation energy λ, where the two are within twofold. A capture is inverted if it releases more than the final charge's relaxation energy. Light's energies are vertical ones, between the level and that band's edge. They're given where they lie in the gap and both charges keep the carrier on the defect, and don't show that it glows. A width is at half height, for a Gaussian. It takes one vibration along the line for all those in the cell, and so is narrower than they would give wherever soft and stiff ones both take part. A cross-section is for direct capture by many phonons alone, into one final structure, and is the coefficient over √(3kT/m), with the density-of-states mass. It leaves out capture through excited or hydrogen-like states, other vibrations, Auger capture and light, so a real one can be far larger. The carrier is taken to be in its band, though many oxides trap holes by themselves. A host's atom between the sites, with an empty site beside it, has sometimes just swung aside by about 1 Å, with its bonds whole. A small v is a vacancy.", "notes_with_values_in_HSE06_unless_they_name_another_method": ["Some of these results are doubtful; see the notes after them."], "band_gap_eV": {"HSE06": 3.21, "DD-r²SCAN": 3.69, "HISS": 4.06, "r²SCAN": 2.36}, "level_above_valence_band_eV": {"HSE06": 1.4, "DD-r²SCAN": 1.68, "HISS": 1.82, "r²SCAN": 0.95}, "distance_between_the_minima_u½Å": {"HSE06": 1.63, "DD-r²SCAN": 1.73, "HISS": 1.83, "r²SCAN": 1.35}, "longest_move_of_an_atom_Å": {"HSE06": 0.11, "DD-r²SCAN": 0.13, "HISS": 0.12, "r²SCAN": 0.07}, "part_of_each_relaxation_energy_from_ions_beyond_the_cell_eV": 0.14, "states": [{"charge": 0, "net_spin_μB": 3, "structure_in_HSE06": "One Al lies on a 4-fold site of Ga, with 4 N at 1.84 to 1.92 Å. A 4-fold site of Ga is empty, 3.16 Å from the Al.", "relaxation_energy_eV": {"HSE06": 0.49, "DD-r²SCAN": 0.55, "HISS": 0.69, "r²SCAN": 0.38}, "phonon_energy_meV": {"HSE06": 34, "DD-r²SCAN": 35, "HISS": 37, "r²SCAN": 32}, "Huang_Rhys_factor": {"HSE06": 12.0, "DD-r²SCAN": 13.0, "HISS": 16.0, "r²SCAN": 9.0}}, {"charge": -1, "net_spin_μB": 2, "structure_in_HSE06": "One Al lies on a 4-fold site of Ga, with 4 N at 1.81 to 1.93 Å. A 4-fold site of Ga is empty, 3.16 Å from the Al.", "relaxation_energy_eV": {"HSE06": 0.46, "DD-r²SCAN": 0.55, "HISS": 0.72, "r²SCAN": 0.37}, "phonon_energy_meV": {"HSE06": 37, "DD-r²SCAN": 37, "HISS": 39, "r²SCAN": 36}, "Huang_Rhys_factor": {"HSE06": 10.0, "DD-r²SCAN": 13.0, "HISS": 16.0, "r²SCAN": 7.8}}], "electron_capture": {"reaction": "Al_Ga–v_Ga(0) + e⁻ → Al_Ga–v_Ga(-1)", "centre": "neutral", "energy_released_eV": {"HSE06": 1.82, "DD-r²SCAN": 2.01, "HISS": 2.23, "r²SCAN": 1.41}, "barrier_rests_on_an_extended_curve_in": "DD-r²SCAN, HISS and r²SCAN", "barrier_on_the_curves_eV": {"HSE06": "not found, as the level stops moving", "DD-r²SCAN": "0.9 to 2.0, by where the extension begins"}, "Marcus's_barrier_eV": {"HSE06": 0.95, "DD-r²SCAN": 0.97, "HISS": 0.83, "r²SCAN": 0.72}, "emitted_light_eV": {"HSE06": 1.36, "DD-r²SCAN": 1.46, "HISS": 1.52, "r²SCAN": 1.04}, "its_width_at_0_K_eV": {"HSE06": 0.3, "HISS": 0.43, "r²SCAN": 0.31}, "absorbed_light_that_frees_the_carrier_eV": {"HSE06": 2.31, "DD-r²SCAN": 2.56, "HISS": 2.93, "r²SCAN": 1.79}, "doubts_on_the_cross_section": "The coupling along the line is very weak, as it is where symmetry forbids it, so other vibrations, or a band just past the edge, may carry the capture.", "direct_multiphonon_cross_section_at_300_K_cm²": {"HISS": "under 1e-24", "r²SCAN": "under 1e-24"}, "in_HSE06": {"coupling_eV_per_u½Å": 0.0003, "coupling_taken_at": "Al_Ga–v_Ga(-1)", "Sommerfeld_factor_at_300_K": 1.0}}, "hole_capture": {"reaction": "Al_Ga–v_Ga(-1) + h⁺ → Al_Ga–v_Ga(0)", "centre": "attractive", "energy_released_eV": {"HSE06": 1.4, "DD-r²SCAN": 1.68, "HISS": 1.82, "r²SCAN": 0.95}, "barrier_rests_on_an_extended_curve_in": "DD-r²SCAN and HISS", "barrier_on_the_curves_eV": {"DD-r²SCAN": "0.8 to 1.4, by where the extension begins"}, "Marcus's_barrier_eV": {"HSE06": 0.45, "DD-r²SCAN": 0.58, "HISS": 0.44, "r²SCAN": 0.23}, "emitted_light_eV": {"HSE06": 0.91, "DD-r²SCAN": 1.13, "HISS": 1.13, "r²SCAN": 0.58}, "its_width_at_0_K_eV": {"HSE06": 0.35, "DD-r²SCAN": 0.35, "HISS": 0.42, "r²SCAN": 0.34}, "absorbed_light_that_frees_the_carrier_eV": {"HSE06": 1.85, "DD-r²SCAN": 2.23, "HISS": 2.54, "r²SCAN": 1.33}, "doubts_on_the_cross_section": "An attractive centre often captures much faster through its hydrogen-like states.", "direct_multiphonon_cross_section_at_300_K_cm²": {"HSE06": 1.9e-18, "HISS": 1e-18, "r²SCAN": 2.9e-16}, "its_range_among_the_hybrids_in_decades": 0.3, "in_HSE06": {"coupling_eV_per_u½Å": 0.017, "coupling_taken_at": "Al_Ga–v_Ga(0)", "Sommerfeld_factor_at_300_K": 12.0, "coefficient_at_300_K_cm³_per_s": 1.9e-11, "cross_section_cm²": {"150 K": 1.7e-18, "450 K": 3.5e-18}, "its_activation_energy_near_300_K_eV": 0.03}}, "agreement_between_methods": {"the_level_lies": {"in the gap's lower half": "HSE06, DD-r²SCAN, HISS and r²SCAN"}, "the_lower_barrier_on_the_curves_is": {"the hole's": "HISS and r²SCAN"}, "the_electron's_capture_is": {"inverted": "HSE06, DD-r²SCAN, HISS and r²SCAN"}, "the_hole's_capture_is": {"inverted": "HSE06, DD-r²SCAN, HISS and r²SCAN"}, "range_of_λ_among_the_hybrids_as_percent_of_its_mean": 40}, "atoms_in_HSE06": {"orbital_that_takes_the_carrier": "By Löwdin's projections at x = 0.5 and one k-point, which can make like atoms differ, it has 48% on N6 (mostly p) and 24% on N1 (mostly p), and 3% on the half of the atoms that is furthest from the defect.", "bonds_and_near_distances_that_change_most_Å_from_0_to_-1": ["N7–N6 3.575 → 3.501", "Ga2–N6 1.934 → 1.859", "N5–N6 3.564 → 3.493", "N6–Ga3 1.924 → 1.863", "Ga4–N6 1.924 → 1.863", "N5–N1 3.435 → 3.492", "Ga2–N8 1.931 → 1.971", "N1–Al1 1.843 → 1.807", "N1–Ga1 1.893 → 1.859"], "shortest_distances_between_a_vacancy's_neighbours_Å": ["N–N 3.43 → 3.49 (3.18 in the perfect crystal)", "N–N 3.48 → 3.45 (3.18 in the perfect crystal)", "N–N 3.49 → 3.55 (3.18 in the perfect crystal)", "N–N 3.56 → 3.49 (3.18 in the perfect crystal)", "N–N 3.58 → 3.50 (3.18 in the perfect crystal)", "N–N 3.57 → 3.61 (3.18 in the perfect crystal)"], "columns": "atom | place at x = 0, in Å from the defect's middle | move to x = 1, in Å | moments at x = 0 and 1, in μB | Bader charges likewise", "nearest_atoms": ["Al1 | 0.00 -0.91 1.29 | 0.00 0.02 0.02 | 0.01 0.00 | 2.48 2.48", "N1 | 0.00 0.86 0.79 | -0.02 -0.01 0.04 | 0.28 0.05 | -1.75 -1.88", "N2 | -1.56 -1.83 0.69 | 0.00 0.00 0.01 | 0.00 0.00 | -1.87 -1.87", "N3 | 1.56 -1.83 0.69 | 0.00 0.00 0.00 | 0.00 0.00 | -1.87 -1.87", "N4 | 0.00 -0.94 3.21 | 0.00 -0.02 0.02 | 0.01 0.00 | -1.86 -1.87", "N5 | 0.00 -1.14 -2.00 | 0.00 -0.03 -0.02 | 0.70 0.74 | -1.26 -1.23", "N6 | 1.79 1.94 -2.00 | -0.10 -0.06 0.02 | 0.70 0.06 | -1.25 -1.64", "N7 | -1.79 1.95 -2.00 | -0.02 0.01 -0.01 | 0.71 0.74 | -1.25 -1.22", "Ga1 | -1.56 1.81 1.28 | 0.01 -0.01 0.01 | 0.01 0.00 | 1.69 1.69", "Ga2 | 1.59 1.83 -3.92 | 0.02 0.01 0.09 | 0.03 0.00 | 1.70 1.68", "Ga3 | 1.58 3.71 -1.26 | 0.01 -0.09 -0.04 | 0.02 0.00 | 1.70 1.69", "Ga4 | 3.21 0.89 -1.26 | -0.07 0.05 -0.04 | 0.02 0.00 | 1.70 1.69", "N8 | 0.00 0.92 -4.52 | 0.01 0.01 -0.01 | 0.02 0.01 | -1.67 -1.67"]}, "curves_in_HSE06": {"columns": "x | Q in u½Å | the cell's energy in eV above its own minimum, of Al_Ga–v_Ga(0) | of Al_Ga–v_Ga(-1). Brackets mark a point that the curve leaves out, as one charge's electrons are changing their state there or before it, and a dash one that wasn't obtained.", "points": ["-2.69 | -4.38 | 2.588 | –", "-1.95 | -3.18 | 1.391 | (2.018)", "-1.27 | -2.07 | 0.596 | 1.144", "-0.62 | -1.01 | 0.143 | 0.592", "0.00 | 0.00 | 0.000 | 0.314", "0.25 | 0.41 | 0.023 | 0.207", "0.50 | 0.81 | 0.091 | 0.099", "0.75 | 1.22 | 0.200 | 0.026", "1.00 | 1.63 | 0.346 | 0.000", "1.58 | 2.58 | 0.821 | 0.152", "2.16 | 3.51 | 1.497 | 0.608", "2.74 | 4.47 | (2.457) | 1.404", "3.36 | 5.47 | – | 2.602"]}, "host_crystal": {"primitive_cell_Å": ["3.1839 0.0000 0.0000", "-1.5920 2.7574 0.0000", "0.0000 0.0000 5.1846"], "supercell_matrix": [[3, -1, 1], [-2, -3, 2], [1, -2, -2]], "nearest_image_Å": 12.6, "means_over_directions_in_r²SCAN": {"optical_permittivity": 5.43, "static_permittivity": 9.95, "mean_longitudinal_optical_phonon_meV": 91}, "masses_of_one_band_and_valley_in_HSE06": {"electron": {"density_of_states": 0.2, "harmonic_mean": 0.2}, "hole": {"density_of_states": 1.4, "harmonic_mean": 0.51}}}, "notes_on_the_results": {"notes_with_values_in_HSE06_unless_they_name_another_method": ["In the search for starts Al_Ga–v_Ga(0) had another spin within 0.1 eV, so its spin is undecided.", "In HSE06 the level stops moving along the line before it reaches the conduction band. An excited state, which an extended curve may follow, or other motions could still take it there, so this doesn't show that electrons are captured slowly.", "In HSE06 the carrier moves to other atoms on the way to the conduction band, and the curves follow it. Its first orbital might still reach the band.", "In DD-r²SCAN the range of the electron's barrier includes an extension from a point at which two orbitals seem to mix, which tends to be too high.", "In DD-r²SCAN the carrier moves to other atoms on the way to the valence band, and the curves follow it. Its first orbital might give a lower barrier.", "In DD-r²SCAN the carrier changes its orbital on the defect between the minima. The curves keep to one orbital, so barriers beyond that change are less sure."]}, "run_times": ["HSE06 relaxation and search for lower electronic states in our DFT code, 3 runs (155 atoms): 28 to 45 s each on one H100.", "HSE06 in our DFT code: both charges' relaxations, the points of both curves, and the searches for lower electronic states (155 atoms): 217 s on one H100.", "HSE06 relaxation of the perfect supercell, and band edges in the primitive cell, in our DFT code (156 atoms): 19 s on one H200.", "HSE06 electron–phonon couplings with the band edges in our DFT code (155 atoms): 157 s on one H100.", "DD-r²SCAN in our DFT code: both charges' relaxations, the points of both curves, and the searches for lower electronic states (155 atoms): 249 s on one H100.", "DD-r²SCAN relaxation of the perfect supercell, and band edges in the primitive cell, in our DFT code (156 atoms): 17 s on one H200.", "HISS in our DFT code: both charges' relaxations, the points of both curves, and the searches for lower electronic states (155 atoms): 249 s on one H100.", "HISS relaxation of the perfect supercell, and band edges in the primitive cell, in our DFT code (156 atoms): 28 s on one H200.", "r²SCAN in our DFT code: both charges' relaxations, the points of both curves, and the searches for lower electronic states (155 atoms): 1,117 s on 32 vCPUs (AMD EPYC 9755).", "r²SCAN relaxation of the perfect supercell, and band edges in the primitive cell, in our DFT code (156 atoms): 12 s on one H200."]}